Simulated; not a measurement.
{"formula": "CuNiF5", "space_group": "Immm", "property": "Bader charges", "method": {"name": "r²SCAN+U (U = 3 eV on Cu and 2.4 eV on Ni), with Bader's analysis of the density", "program": "our DFT code", "known_error": "In our tests on over 100 crystals, our DFT code's and VASP's mean charges of an element differed by 0.01 e in the median, and by about 0.3 e at most, in perchlorates, where our DFT code's match a calculation with all the electrons."}, "notes": ["A Bader charge is not an oxidation state: in a salt it's usually smaller, and in an alloy it also counts how the atoms share the space.", "Our own script averages the atoms' charges, and gives any maximum of the density on a bond between two like atoms of a non-metal or metalloid to those atoms.", "The remaining notes are on the crystal's structure and ground state.", "In our tests on five chlorides and bromides, the gap in r²SCAN with a U was up to 1.5 eV too narrow. We have tested no fluoride, whose gap may be several eV too narrow.", "r²SCAN+U can choose the wrong magnetic order, or give one to a crystal that really has none.", "Where Cu is beyond divalent, the gap and the moments can be false: r²SCAN with a U gave both to LaCuO₃, whose films are paramagnetic metals (Wang et al., arXiv:2504.07369, 2025)."], "caution": "The crystal's structure or ground state is in some doubt; see the notes after the results.", "values": {"mean_charges_e": {"Cu": 1.81, "Ni": 1.57, "F": -0.68}, "mean_basin_volumes_Å3": {"Cu": 6.7, "Ni": 9.6, "F": 13.5}}, "structure": {"cell": {"a": 3.608, "b": 6.169, "c": 7.53}, "sites": [["Cu", "2a", 0, 0, 0], ["Ni", "2c", 0.5, 0.5, 0], ["F", "2b", 0, 0.5, 0.5], ["F", "4g", 0, 0.3079, 0], ["F", "4i", 0, 0, 0.2493]], "relaxed_in": "r²SCAN+U (U = 3 eV on Cu and 2.4 eV on Ni)", "starting_structure": "a calculated one from the Alexandria database"}, "ground_state": {"method": "r²SCAN+U", "program": "our DFT code", "energy_above_hull_meV_per_atom": 76, "magnetic_order": "antiferromagnetic"}, "notes_on_the_results": {"notes": ["The remaining notes are on the crystal's structure and ground state.", "In its magnetic order, a distortion strains the crystal by up to 0.3% and shifts atoms by up to 0.02 Å, which is averaged out in the structure that is given."]}, "run_times": {"this_property": ["Our DFT code, r²SCAN+U single point with Bader charges (14 atoms, 243 k-points, spin-polarised): 26 s on 16 vCPUs (Intel Xeon)."]}}